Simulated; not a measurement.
{"formula": "Pd2Au2Zn", "space_group": "C2/m", "property": "Mössbauer parameters", "of": {"nucleus": "197Au"}, "method": {"name": "r²SCAN", "program": "dft", "known_error": "Those of linear gold(I) were 11 to 38% too small, and those of square-planar gold(III) up to 1.9 mm/s off, most of all where the measured one is near zero."}, "notes": ["Spin–orbit coupling is left out, which can move the gradients at and beside Au. In our tests it moved some heavy elements' by next to nothing, and Bi's in Bi₂Se₃ by over half.", "Where the asymmetry is near 1, the signs and Vzz's axis say little."], "values": {"sites": {"Au1": {"isomer_shift_mm_per_s": null, "quadrupole_splitting_mm_per_s": -0.6, "Vzz_1e21_V_per_m2": -5.28, "asymmetry": 0.67, "Vzz_axis": "at 25° to its shortest bond (to Pd)"}, "Au2": {"isomer_shift_mm_per_s": null, "quadrupole_splitting_mm_per_s": 0.49, "Vzz_1e21_V_per_m2": 4.01, "asymmetry": 0.98}}}, "structure": {"cell": {"a": 8.903, "b": 3.912, "c": 9.001, "beta": 89.54}, "sites": [["Pd", "4i", 0.0536, 0, 0.3462], ["Pd", "4i", 0.1509, 0, 0.052], ["Au", "4i", 0.3499, 0, 0.4487], ["Au", "4i", 0.4455, 0, 0.1505], ["Zn", "4i", 0.2559, 0, 0.7582]], "relaxed_in": "r²SCAN", "starting_structure": "a calculated one from the Alexandria database"}, "ground_state": {"method": "r²SCAN", "program": "dft", "energy_above_hull_meV_per_atom": 61, "magnetic_order": "none"}, "notes_on_the_results": {"notes": ["The parameters are for atoms at rest. Velocities are for the γ ray of 77.3 keV. The splitting has the sign of eQVzz, for the ground level's tabulated quadrupole moment Q of +547 mb (Stone, IAEA, INDC(NDS)-0833, 2021). A site's number counts its element's sites in the structure's order.", "At Au1 the isomer shift comes out as +0.66 mm/s.", "At Au2 the isomer shift comes out as +1.00 mm/s.", "At Au2 the asymmetry is so near 1 that the quadrupole splitting and Vzz have no sign.", "By Löwdin's projections in the DFT code, Au1's d orbitals hold 9.76 electrons, and dxy + dx²−y² − (dxz + dyz)/2 − dz² is 0.00, with z along the axis of Vzz; Au2's d orbitals hold 9.76 electrons, and dxy + dx²−y² − (dxz + dyz)/2 − dz² is +0.01, with z along the axis of Vzz. These counts move charge from anions to cations, so they compare only between sites with like neighbours, and to about 0.03 electron. A positive imbalance makes Vzz more positive, but uneven p orbitals, which aren't counted, often outweigh it.", "The isomer shift is against a source in Pt, from the density at the nucleus by a straight line that is fitted to the measured shifts of 12 sites. It misses those by nearly a fifth of their range, so the shift isn't given as a value.", "The remaining notes are on the crystal's structure and ground state.", "The crystal lies 61 meV per atom above another structure of this formula, one built by analogy with a form of Pd₂Ag₂Zn, in space group I4/mmm."]}, "run_times": {"this_property": ["r²SCAN single point with electric field gradients (10 atoms, 2,700 k-points): 43 s on 16 vCPUs (Intel Xeon).", "r²SCAN single point with electric field gradients on a coarser k-mesh as a check (10 atoms, 1,176 k-points): 3.0 min on 4 vCPUs (Intel Xeon).", "r²SCAN single point (10 atoms, 648 k-points): 31 s on 16 vCPUs (Intel Xeon).", "Together these used 32 vCPU-minutes."]}}